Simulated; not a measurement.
{"formula": "Cs2AgVS4", "space_group": "Fddd", "property": "an insulator's quasiparticle gap, as photoemission measures it", "method": {"name": "G₀W₀, starting from the crystal as relaxed in r²SCAN+rVV10", "program": "dft", "settings": {"start": "PBE"}, "as_run": ["G₀W₀ from PBE, by the DFT code, on the structure that r²SCAN+rVV10 relaxed in the DFT code, with the screening's full dependence on frequency and without spin–orbit coupling or phonons."], "by_quantity": ["band gap, least direct gap: G₀W₀ from PBE"], "in_general": "One step of many-body perturbation theory corrects a starting functional's band edges for screened exchange and correlation. Excitons, phonons and spin–orbit coupling, which usually lower absorption edges, are left out. Started from r²SCAN it averaged 0.1 eV above 24 simple solids' measured gaps, and started from HSE06 0.3, scattering by 0.2. From r²SCAN, shallow filled d levels left gaps too narrow, by 1.4 eV in CuCl and 0.5 in ZnO, probably partly because our basis is incomplete. The DFT code calculates the quasiparticle levels. Our own scripts extrapolate them in plane waves and k-points, interpolate the corrections onto the crystal's denser bands, and for heavy atoms may estimate spin–orbit coupling from its effect in r²SCAN.", "caveats": ["One step of GW depends on its start. From PBE it usually leaves gaps too narrow, most with shallow filled d levels, or where it more than doubles PBE's gap."]}, "notes": ["G₀W₀ from PBE, by the DFT code, on the structure that r²SCAN+rVV10 relaxed in the DFT code, with the screening's full dependence on frequency and without spin–orbit coupling or phonons."], "caution": "Some of these results are doubtful; see the notes after them.", "structure": {"origin_choice": 2, "cell": {"a": 5.812, "b": 13.916, "c": 23.981}, "sites": [["Cs", "16g", 0.125, 0.125, 0.4448], ["Ag", "8a", 0.125, 0.125, 0.125], ["V", "8b", 0.125, 0.125, 0.625], ["S", "32h", 0.0799, 0.2823, 0.9283]], "relaxed_in": "r²SCAN+rVV10", "starting_structure": "a measured one from the Crystallography Open Database"}, "values": {"band_gap_by_G₀W₀_from_PBE_in_eV": 2.94, "least_direct_gap_by_G₀W₀_from_PBE_in_eV": 3.06, "excess_of_the_least_direct_gap_over_the_band_gap_by_G₀W₀_from_PBE_in_eV": 0.12}, "notes_on_the_results": {"notes": ["Band gap by G₀W₀: 2.94 eV, indirect, from a point near k = (0.52, 0, 0.05) to Γ. The least direct gap is 3.06 eV, at a point near k = (0.48, 0.03, 0.02). Here k is in the reciprocal axes of the conventional cell.", "In PBE, G₀W₀'s two edge states lie 1.43 eV apart. With bare exact exchange in place of PBE's exchange and correlation they would lie 11.0 eV apart, so screening takes back 8.1 eV. The quasiparticles' weights Z are 0.74 at the top and 0.70 at the bottom.", "Convergence: 15 k-points, with the screening and the empty bands cut off at 100 eV, give an unconverged 3.26 eV. Extrapolating the mesh, from 5 and 15 points, changes that by −0.01 eV. Extrapolating the basis, by runs with harder PAW files and cutoffs of up to 260 eV on a coarser mesh, and by a remainder that is fitted to higher cutoffs in small cells, changes it by −0.31 eV. An edge lies between the mesh's points, where the correction is interpolated. The numerical error is about ±0.08 eV, mostly from the basis."], "on_the_method": {"caveats": ["An edge lies between the mesh's points, where the correction is interpolated. The numerical error is about ±0.08 eV, mostly from the basis."], "uncertainty_of_the_calculation": {"band gap": "0.08 eV"}}}, "run_times": {"this_calculation": ["G₀W₀@PBE quasiparticle energies with their ground state, 3 runs (16 atoms): from 3.6 min (3 k-points, 1,175 bands, 100 eV screening cutoff) to 22 min (3 k-points, 1,259 bands, 105 eV screening cutoff) on 4 vCPUs (AMD EPYC), summing to 32 min.", "G₀W₀@PBE quasiparticle energies with their ground state, 2 runs (16 atoms): 4.4 min (3 k-points, 2,408 bands, 165 eV screening cutoff) and 8.4 min (15 k-points, 1,175 bands, 100 eV screening cutoff) on 16 vCPUs.", "G₀W₀@PBE quasiparticle energies with their ground state (16 atoms, 3 k-points, 4,690 bands, 260 eV screening cutoff): 13 min on 60 vCPUs (AMD EPYC).", "r²SCAN+rVV10 single point with band energies (16 atoms, 20 k-points, bands at 4 k-points): 14 s on 4 vCPUs (AMD EPYC).", "r²SCAN single point, 2 runs (16 atoms): 9 s (20 k-points) and 34 s (80 k-points) on 4 vCPUs (AMD EPYC).", "r²SCAN single point with band energies, 3 runs (16 atoms, 20 k-points): from 6 s (bands at 29 k-points) to 7 s (bands at 60 k-points) on 16 vCPUs (AMD EPYC), summing to 20 s.", "r²SCAN single point with band energies (16 atoms, 20 k-points, bands at 3 k-points): 16 s on 4 vCPUs (AMD EPYC).", "r²SCAN+SOC single point with band energies (16 atoms, 20 k-points, with a search for the band edges over many further k-points): 17 s on 16 vCPUs (AMD EPYC).", "Together these used 19 vCPU-hours."]}}